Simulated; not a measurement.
{"formula": "Fe3O4", "space_group": "Imma", "property": "Bader charges", "method": {"name": "r²SCAN+U (U = 2.5 eV on Fe), with Bader's analysis of the density", "program": "our DFT code", "known_error": "In our tests on over 100 crystals, our DFT code's and VASP's mean charges of an element differed by 0.01 e in the median, and by about 0.3 e at most, in perchlorates, where our DFT code's match a calculation with all the electrons."}, "notes": ["Sites are numbered by element in the order of the structure's list, and are given only where an element's atoms differ by 0.05 e or more.", "A Bader charge is not an oxidation state: in a salt it's usually smaller, and in an alloy it also counts how the atoms share the space.", "Our own script averages the atoms' charges, and gives any maximum of the density on a bond between two like atoms of a non-metal or metalloid to those atoms.", "The remaining notes are on the crystal's structure and ground state.", "In our tests on oxides, the gap in r²SCAN with a U missed measured ones by 0.5 eV on average, and was about as often too wide as too narrow.", "r²SCAN+U can choose the wrong magnetic order, or give one to a crystal that really has none.", "With a U, an order of the d orbitals can distort a crystal far more than it really does."], "values": {"mean_charges_e": {"Fe": 1.74, "O": -1.3}, "charges_of_unlike_sites_e": {"Fe1": 1.9, "Fe2": 1.5, "Fe3": 1.81}, "mean_basin_volumes_Å3": {"Fe": 8.6, "O": 12.3}}, "structure": {"cell": {"a": 5.914, "b": 5.979, "c": 8.506}, "sites": [["Fe", "4a", 0, 0, 0], ["Fe", "4c", 0.25, 0.25, 0.25], ["Fe", "4e", 0, 0.25, 0.6309], ["O", "8h", 0, 0.0041, 0.2382], ["O", "8i", 0.2358, 0.25, 0.9982]], "relaxed_in": "r²SCAN+U (U = 2.5 eV on Fe)", "starting_structure": "a measured one from the Crystallography Open Database"}, "ground_state": {"method": "r²SCAN+U", "program": "our DFT code", "energy_above_hull_meV_per_atom": 0, "magnetic_order": "ferrimagnetic"}, "notes_on_the_results": {"notes": ["The remaining notes are on the crystal's structure and ground state.", "The crystal's relaxation began in space group Fd-3m with 14 atoms in the primitive cell, and didn't keep that symmetry."]}, "run_times": {"this_property": ["Our DFT code, r²SCAN+U single point with Bader charges (14 atoms, 245 k-points, spin-polarised): 11 s on 16 vCPUs (AMD EPYC)."]}}